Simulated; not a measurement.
{"formula": "Rb3Ta2AsS11", "space_group": "Cc", "property": "band gap under pressure", "method": {"name": "r²SCAN+rVV10, from cells of slightly less and more volume with the shape and atoms relaxed, at 0 K", "program": "dft", "known_error": "In our tests of r²SCAN on nine mostly stiff crystals without moments, the gap's dE/d ln V was on average 1.0 eV from the measured one and its dE/dP 7 meV per GPa, though a soft crystal's error per GPa can be many times that."}, "notes": ["The slopes leave out spin–orbit coupling, which can change them.", "The remaining notes are on the crystal's structure and ground state.", "The gap in r²SCAN+rVV10 is typically 20 to 30% too narrow, by our tests."], "caution": "Some of these results are doubtful; see the notes after them.", "structure": {"cell": {"a": 14.492, "b": 12.793, "c": 9.602, "beta": 99.45}, "sites": [["Rb", "4a", 0, 0.0655, 0], ["Rb", "4a", 0.1175, 0.4188, 0.7573], ["Rb", "4a", 0.2478, 0.0782, 0.6701], ["Ta", "4a", 0.1998, 0.2303, 0.2773], ["Ta", "4a", 0.3851, 0.2928, 0.091], ["As", "4a", 0.4656, 0.1568, 0.8296], ["S", "4a", 0.0317, 0.1672, 0.681], ["S", "4a", 0.0959, 0.3047, 0.074], ["S", "4a", 0.1177, 0.3424, 0.4293], ["S", "4a", 0.1328, 0.0826, 0.3308], ["S", "4a", 0.202, 0.2085, 0.0217], ["S", "4a", 0.2986, 0.4566, 0.0359], ["S", "4a", 0.3052, 0.4057, 0.2415], ["S", "4a", 0.332, 0.2509, 0.473], ["S", "4a", 0.3658, 0.1673, 0.3024], ["S", "4a", 0.3997, 0.3151, 0.8379], ["S", "4a", 0.4012, 0.1032, 0.0196]], "relaxed_in": "r²SCAN+rVV10", "starting_structure": "a measured one from the Crystallography Open Database"}, "values": {"gap_slope_with_pressure_meV_per_GPa": -29.0, "gap_slope_with_log_volume_eV": 0.56, "least_direct_gap_slope_with_log_volume_eV": 0.53, "hydrostatic_bulk_modulus_GPa": 19.4}, "ground_state": {"method": "r²SCAN+rVV10", "program": "dft", "energy_above_hull_meV_per_atom": 0, "band_gap_eV": 2.1, "band_gap_with_spin_orbit_eV": 2.08, "magnetic_order": "none"}, "notes_on_the_results": {"notes": ["With 2% less and more volume (steps of 0.02 in ln V), and the shape and atoms relaxed, the pressure changes by +0.41 and −0.36 GPa, which is a bulk modulus of 19.4 GPa. Each 1% of volume changes a by 0.19%, b by 0.51% and c by 0.27%, and the angles too.", "The r²SCAN+rVV10 gap changes by −12 meV when squeezed and by +11 meV when stretched, so dE/d ln V is 0.56 eV and dE/dP is −29.0 meV per GPa.", "The least direct gap changes by −11 meV when squeezed and by +10 meV when stretched, so its dE/d ln V is 0.53 eV and its dE/dP is −27.4 meV per GPa.", "A slope of under 1 eV in the volume is within the method's error, so even its sign is unsure."]}, "run_times": {"this_property": ["r²SCAN+rVV10 relaxation in a fixed cell, 7 runs (34 atoms, 48 k-points): from 72 s (4 steps) to 2.6 min (8 steps) on 16 vCPUs (AMD EPYC), summing to 12 min.", "r²SCAN+rVV10 single point with band energies, 3 runs (34 atoms, 12 k-points, bands at 39 k-points): 35 to 38 s each on 16 vCPUs (AMD EPYC), summing to 1.8 min.", "Together these used 3.7 vCPU-hours."]}}